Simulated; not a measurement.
{"material": "amorphous Zr₆₉Si₂₆Hf₅ oxide", "nominal_atomic_percent": {"Hf": 1.67, "O": 66.67, "Si": 8.67, "Zr": 23.0}, "how_its_cells_were_made": "The learned potential PET-MAD-S 1.6 cooled 6 melts of about 100 atoms (starting temperature 3600 to 4300 K) at 79 to 95 K/ps, with its pressure corrected to DFT's, to 45% of their starting temperature, and then to 300 K in a few ps. VASP, in r²SCAN+rVV10 without spin, then relaxed each glass's atoms and volume at 0 K. Springs kept the hot anions from pairing. So fast a quench leaves more disorder than a real glass has, and the composition may really crystallise or unmix.", "cell": "Number 2 of 6. One cell's values scatter about the glass's.", "atoms_in_the_cell": {"Hf": 1, "O": 68, "Si": 9, "Zr": 24}, "structure": {"method": "A learned potential's quench, last relaxed in r²SCAN+rVV10 by our DFT code.", "cubic_cell_side_angstrom": 10.97, "positions_angstrom": {"Hf": [[7.14, 6.49, 6.97]], "O": [[0.35, 5.79, 4.48], [2.6, 9.02, 7.55], [1.26, 10.25, 4.22], [7.96, 8.49, 7.39], [3.87, 0.76, 7.14], [3.11, 2.91, 3.21], [10.85, 8.41, 5.41], [3.45, 0.79, 9.65], [6.14, 1.09, 3.16], [4.32, 9.6, 10.93], [5.06, 2.72, 8.59], [7.67, 2.85, 9.62], [8.97, 6.93, 10.43], [8.35, 9.14, 3.73], [2.82, 4.01, 5.49], [9.04, 10.92, 10.03], [8.77, 1.93, 1.77], [10.4, 9.12, 0.95], [6.75, 5.5, 0.43], [9.47, 10.67, 6.94], [7.57, 10.92, 5.28], [8.14, 4.58, 6.2], [5.77, 7.12, 2.9], [0.75, 9.98, 9.72], [1.08, 0.36, 7.17], [0.69, 1.61, 9.79], [2.93, 6.38, 7.09], [3.56, 6.16, 3.89], [2.32, 1.39, 5.01], [1.39, 4.85, 9.59], [4.08, 9.09, 2.65], [2.06, 9.11, 0.96], [4.34, 4.26, 0.66], [5.57, 5.07, 6.21], [6.3, 7.57, 5.26], [4.21, 5.1, 9.27], [4.53, 10.03, 5.27], [2.35, 5.23, 1.81], [10.01, 4.24, 9.52], [0.71, 6.86, 0.32], [2.65, 7.33, 9.57], [7.7, 10.51, 1.36], [7.07, 8.91, 9.86], [9.24, 4.97, 1.24], [6.88, 5.07, 8.57], [0.79, 7.91, 2.86], [0.62, 7.18, 7.91], [2.64, 2.93, 8.02], [9.84, 2.19, 7.72], [3.94, 7.13, 0.89], [5.76, 7.57, 7.99], [0.2, 3.25, 3.38], [6.06, 0.52, 10.3], [0.91, 0.79, 1.67], [5.58, 4.04, 3.24], [8.12, 7.43, 1.66], [6.13, 10.32, 7.73], [4.87, 2.35, 5.27], [9.19, 6.09, 7.91], [2.47, 8.31, 5.01], [7.14, 2.17, 6.58], [3.87, 0.92, 1.06], [0.13, 4.45, 6.98], [8.74, 7.04, 5.48], [8.25, 2.53, 4.26], [7.96, 5.08, 3.64], [9.92, 0.67, 4.24], [6.29, 2.66, 0.75]], "Si": [[3.67, 8.7, 1.15], [3.77, 1.8, 8.37], [6.63, 8.89, 8.32], [8.22, 6.11, 0.68], [1.06, 8.64, 4.28], [0.69, 8.19, 1.25], [4.61, 0.2, 10.76], [3.34, 2.63, 4.82], [2.27, 7.54, 8.04]], "Zr": [[8.52, 9.12, 0.21], [8.0, 0.37, 3.16], [0.65, 3.29, 8.5], [6.69, 3.73, 5.03], [1.68, 0.22, 10.93], [2.81, 5.7, 10.73], [2.49, 10.4, 6.14], [5.72, 0.44, 6.15], [4.65, 5.6, 2.25], [4.97, 2.34, 2.15], [10.63, 0.18, 8.58], [10.54, 6.25, 6.25], [7.79, 1.34, 10.93], [3.93, 4.73, 7.31], [1.87, 4.86, 3.67], [10.64, 6.16, 9.54], [4.46, 8.07, 4.35], [9.25, 3.67, 2.76], [8.89, 9.18, 5.68], [8.92, 1.45, 6.0], [7.63, 7.13, 3.65], [5.89, 4.07, 10.13], [0.78, 1.21, 3.55], [8.52, 3.97, 8.14]]}}, "density": {"method": "The volume that VASP's r²SCAN+rVV10 gave after the learned potential's quench.", "known_error": "It was 4% from the measured density (root mean square) in 45 oxide glasses and dense films.", "g_per_cm3": 4.66}, "thermal_conductivity": {"method": "Calculated by the harmonic theory of Allen and Feldman, in r²SCAN+rVV10 without spin, by our plane-wave PAW DFT code. That relaxed the cell's atoms again at its volume, to 0.003 eV/Å, and found its force constants by perturbation theory, at 500 eV and Γ. They were interpolated to 4×4×4 wavevectors, with the long-ranged forces of the Born charges. A mode's diffusivity sums its couplings to the others by the heat flux, and we gave that sum's delta function a Gaussian's standard deviation of 1.2 meV, which is four spacings of the lower half of the modes. The modes have Bose–Einstein statistics, and the structure is frozen at every temperature. Anharmonicity, the long free paths of sound waves, any electrons' heat and a film's interfaces are left out.", "known_error": "It usually reads low, and it failed its check on films. For about 55 bulk oxide glasses at room temperature, it gave a median 0.8 of the measured value, and 0.65 to 1.1 for eight in ten. About a quarter of those were measured as diffusivities, which we multiplied by our own heat capacities. For 19 oxide and nitride films the median was 0.8 too, but that range was 0.5 to 1.6, and it predicted the changes between one laboratory's films no better than assuming none. In–Zn and In–Ga–Zn oxides read 0.45 to 0.75, and no oxide of Hf or Zr could be checked. Other temperatures are nearly unchecked, and the cold values can be much lower still, as Si₃N₄'s was at 100 K.", "at_300_k_w_per_m_k": 0.888, "along_x_y_and_z_at_300_k_w_per_m_k": [0.8, 0.908, 0.956], "by_temperature_w_per_m_k": {"100 K": 0.438, "150 K": 0.613, "200 K": 0.737, "250 K": 0.825, "300 K": 0.888, "400 K": 0.968, "500 K": 1.01, "600 K": 1.04}}, "dielectric_response": {"method": "Perturbation theory in r²SCAN+rVV10 by our DFT code, on a shifted 2×2×2 mesh, with the ions' part from the harmonic modes at Γ. One soft mode can dominate that part in a cell.", "known_error": "These weren't themselves checked against measurements. In 356 oxide cells both constants were a median 2% above those of a method in VASP, whose static constant erred by about 25% against measured oxides. That one was 1.6 to 1.8 times too high for five of nine films with much La or Zr, and only 0.4 to 0.6 of the four highest measured constants, those of Nb₂O₅, SrTa₂O₆, LaLuO₃ and a bismuth borate.", "electronic_dielectric_constant": 3.93, "static_dielectric_constant": 16.0, "mean_born_charges_e": {"Hf": 4.76, "O": -2.33, "Si": 3.6, "Zr": 5.04}}, "run_times": ["r²SCAN+rVV10 relaxation, perturbation theory with a field and Allen–Feldman sums in our DFT code (102 atoms): 553 s on 16 vCPUs (AMD EPYC)."]}